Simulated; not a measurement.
{"formula": "Cu2CdGeSeS3", "space_group": "Cm", "property": "surface energy and band edges", "of": {"face": "(0 1 0)", "terminations": ["half a plane of CuS, with CuS at 0.31 Å beneath it as cut", "half a plane of CuS, with CdGeSeS at 1.81 Å beneath it as cut"]}, "method": {"name": "r²SCAN on a slab, with HSE06 for the band edges that are marked so", "program": "dft", "known_error": "In our tests on ten faces, ionisation energies were on average 0.4 eV off in HSE06 and 0.8 in r²SCAN, and up to 1.1 and 1.7 too low (MgO), and seven faces' affinities 0.3 and 0.4 eV off on average, and up to 0.9 and 1.2; the surface energy is untested."}, "notes": ["The band edges given are the crystal's own.", "Broken Ge–S bonds may be left dangling, and a face that rebonds can have a far lower energy and other band edges.", "The surface stress is rough: in our test on one face of a metal, it went from 0.8 to 1.9 N/m with the mesh and the thickness.", "The cut leaves half of one plane on each side, and a face that ends in a whole plane can have very different values.", "The slab's two sides differ, so its energy and stress are their means, and any pair of numbers is in the order of the terminations.", "The slab is bare and stoichiometric. A learned potential (PET-OMat) chose its cut and starting positions, from which r²SCAN relaxed it, with its middle held. A reconstruction may have been missed.", "The remaining notes are on the crystal's structure and ground state.", "r²SCAN puts Cu's and Ag's filled d levels too high, so such a compound's gap is typically 0.6 to 1.1 eV too narrow, and can close."], "caution": "Some of these results are doubtful; see the notes after them.", "values": {"mean_surface_energy_J_per_m2": 0.58, "ionisation_energy_eV": [5.64, 5.68], "electron_affinity_eV": [5.02, 5.07], "ionisation_energy_hse06_eV": [6.13, 6.23], "electron_affinity_hse06_eV": [4.72, 4.82], "work_function_eV": [5.61, 5.66], "mean_tensile_surface_stress_averaged_over_directions_N_per_m": 0.2, "outer_atoms_move_out_from_slab_middle_A": [{"S": 0.18, "Cu": -0.44}, {"S": 0.17, "Cu": -0.75}]}, "structure": {"cell": {"a": 7.872, "b": 7.862, "c": 6.581, "beta": 126.17}, "sites": [["Cu", "4b", 0, 0.2353, 0], ["Cd", "2a", 0.4909, 0, 0.4775], ["Ge", "2a", 0.9838, 0, 0.4829], ["Se", "2a", 0.3571, 0, 0.762], ["S", "2a", 0.8914, 0, 0.7488], ["S", "4b", 0.3561, 0.2743, 0.2184]], "relaxed_in": "r²SCAN", "starting_structure": "a calculated one from the Open Quantum Materials Database", "slab": {"atoms": 80, "thickness_A": 19.7, "surface_cell": {"a": 7.87, "b": 10.63, "gamma": 89.4}}}, "ground_state": {"method": "r²SCAN", "program": "dft", "energy_above_hull_meV_per_atom": 14, "magnetic_order": "none"}, "notes_on_the_results": {"notes": ["Relaxing moves Cu atoms by up to 1.0 Å, so the values are of a face that has rearranged, and may no longer end as it was cut.", "The slab has no gap, because its faces have states of their own or charge passes between them. Moments or a larger reconstruction could open a gap and lower the energy.", "HSE06 was run on a mesh that is coarse for a slab with no gap, so its band edges are less sure.", "The cut breaks 3.6 Cd–S (2.56 Å), 3.6 Cu–S (2.28 to 2.29 Å), 3.6 Cu–Se (2.44 Å) and 1.2 Ge–S (2.26 Å) bonds per nm², for the two new faces together.", "Another cut of this face gives 0.6 J/m².", "Another cut of this face, which the learned potential puts about as low or lower, wasn't calculated to the end or failed a check."]}, "run_times": {"this_property": ["The learned potential PET-OMat, first guess at the structure, which DFT may not use (8 atoms): 10 s on 4 vCPUs (Intel Xeon).", "The learned potential PET-OMat, screening and relaxations of candidate slabs, 5 runs (at most 128 atoms): from 38 s (1 face) to 5.0 min (13 faces) on 16 vCPUs, summing to 9.0 min.", "r²SCAN single point, 31 runs: from 17 s (32 atoms, 6 k-points, cell with vacuum) to 6.4 min (96 atoms, 30 k-points, cell with vacuum) on 16 vCPUs (AMD EPYC), summing to 58 min.", "r²SCAN single point, 6 runs: from 25 s (8 atoms, 252 k-points) to 41 s (24 atoms, 9 k-points, cell with vacuum) on 4 vCPUs (AMD EPYC), summing to 3.2 min.", "r²SCAN relaxation in a fixed cell, 7 runs (cell with vacuum): from 43 s (24 atoms, 16 k-points, 5 steps) to 8.0 min (80 atoms, 20 k-points, 7 steps) on 16 vCPUs (AMD EPYC), summing to 16 min.", "HSE06 single point with band energies (8 atoms, 100 k-points, bands at 2 k-points): 36 s on 16 vCPUs (AMD EPYC).", "r²SCAN single point with band energies, 2 runs (8 atoms, bands at 1 k-point): 14 s (100 k-points) and 16 s (128 k-points) on 4 vCPUs (AMD EPYC).", "r²SCAN single point with band energies, 2 runs (cell with vacuum): 89 s (40 atoms, 25 k-points, bands at 20 k-points) and 2.2 min (48 atoms, 18 k-points, bands at 22 k-points) on 16 vCPUs (AMD EPYC).", "HSE06 single point, 3 runs (cell with vacuum): from 7.1 min (24 atoms, 9 k-points) to 94 min (48 atoms, 6 k-points) on 16 vCPUs (AMD EPYC), summing to 1.9 h.", "Together these used 54 vCPU-hours.", "These runs were for 9 cuts of its faces together."]}}